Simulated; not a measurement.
{"formula": "K2AgSn3S8", "space_group": "R3m", "property": "magnetic ground state among collinear orders", "method": {"name": "r²SCAN+rVV10", "program": "dft", "known_error": "On metals with no moment on V to Ni or in an f shell in our tests, it told rightly whether a magnet has a net moment or is an antiferromagnet in 4 of 7, gave moments to 7 of 18 that have no magnetic order, and made weak magnets' moments several times too large. Its competing phases and elements may have used any of our builds. Put on one zero, their energies agreed within 0.13 meV per atom in nine of ten, but about one magnetic run in fifty ended in another state."}, "notes": ["The moments are spins alone, and a site's is that within a sphere whose radius is about 0.4 of its atom's shortest bond.", "A label such as S3 counts that element's sites, in the structure's order.", "The values with spin–orbit coupling rest on a further run, with no atom moved and the spins started along c. All the others leave it out.", "r²SCAN+rVV10 can give a metal moments that are too large, or that the real one lacks, and can choose the wrong order."], "caution": "Some of these results are doubtful; see the notes after them.", "structure": {"cell": {"a": 7.436, "c": 23.727}, "sites": [["K", "3a", 0, 0, 0], ["K", "3a", 0, 0, 0.3511], ["Ag", "3a", 0, 0, 0.5026], ["Sn", "9b", 0.164, 0.836, 0.8324], ["S", "3a", 0, 0, 0.2257], ["S", "3a", 0, 0, 0.7683], ["S", "9b", 0.1612, 0.8388, 0.1062], ["S", "9b", 0.1721, 0.8279, 0.5603]], "relaxed_in": "r²SCAN+rVV10", "starting_structure": "a calculated one from the Alexandria database"}, "values": {"magnetic_order": "antiferromagnetic", "kind_of_order_is_decided_in_this_method": false, "net_moment_μB_per_formula_unit": 0.0, "site_moments_μB": {"Ag": [0.25, -0.25], "S3": [0.09, -0.09], "S4": [0.11, -0.11]}, "with_spin_orbit": {"sizes_of_spin_moments_μB": {"Ag": 0.25}}, "without_it_on_the_same_k_points": {"sizes_of_spin_moments_μB": {"Ag": 0.25}}, "list_of_orders": [{"order": "the ground state's order (spins opposed in all of the Ag–Ag pairs at 9.00 Å)", "energy_meV_per_magnetic_atom": -0.4}, {"order": "parallel spins", "energy_meV_per_magnetic_atom": 0}, {"order": "no moments", "energy_meV_per_magnetic_atom": 32}]}, "ground_state": {"method": "r²SCAN+rVV10", "program": "dft", "energy_above_hull_meV_per_atom": 51}, "notes_on_the_results": {"notes": ["By their coarse meshes of k-points, the list's energies can be several meV off.", "The magnetic order is undecided, since the lowest states are too close to rank with confidence. One of them has a net moment of 1.0 μB per formula unit, and the values are for another. Spins are parallel out to 7.44 Å, and opposed in all of the Ag–Ag pairs at 9.00 Å and in all at 11.67 Å. The spins form alternating (001) layers, 7.9 Å apart. With its spins parallel, the net moment is 1.00 μB per formula unit, which counts the spin outside the spheres too. The spins lie 7.4 Å or more apart and hardly couple, so they would be paramagnetic at all but the lowest temperatures.", "This is the lowest state found from seven collinear starts. The list's distances and energies, per Ag, are from rougher runs with fewer k-points, on the structure relaxed from parallel spins. With the full k-points, and relaxed only where that promised a gain, this state lies 0.3 meV per Ag below parallel spins. Relaxing this order promised next to no gain, so its structure is the one to which the parallel start relaxed.", "The Ag ions lie on a symmetry axis and, by a rough count from the net moment, may have their d level partly filled. Uniform strains that split it led to no clearly lower state, but no run started from a Jahn–Teller distortion that alternates from ion to ion. So r²SCAN+rVV10 could have missed a gap that needs such a distortion, or an order of the orbitals or charges.", "The ground state's Fermi level lies about 0.3 eV below a gap of about 0.6 eV, with 2 holes between them for every 28 atoms."]}}